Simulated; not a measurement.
{"formula": "TlGeBr2Cl", "space_group": "Cm", "property": "effective masses", "method": {"name": "r²SCAN+rVV10 without spin–orbit coupling or phonons, as the bare bands' conductivity masses, averaged over each edge's carriers at 300 K", "program": "The DFT code and BoltzTraP2 26.3.1", "known_error": "In our tests against HSE06 with spin–orbit coupling, r²SCAN's mean masses were 8% off for the electrons of 12 semiconductors and 13% off for the holes of nine, which were mostly too light."}, "notes": ["A carrier's mass is the harmonic mean over directions.", "The distance to the next band is the least at one k-point, among the states within 0.1 eV of the edge.", "Spin–orbit coupling on its heavy atoms can change the masses markedly.", "Coordinates of k are in the reciprocal axes of the conventional cell.", "The remaining notes are on the crystal's structure and ground state.", "Without spin–orbit coupling, the gap in r²SCAN+rVV10 of a halide of Tl or Pb is typically about 10% too narrow."], "caution": "The crystal's structure or ground state is in some doubt; see the notes after the results.", "values": {"electron_mass_mₑ": 0.28, "electron_masses_by_direction_mₑ": {"along a": 0.16, "along b": 0.27, "normal to the ab plane": 1.3}, "electron_mass_within_layers_mₑ": 0.33, "electron_density_of_states_mass_mₑ": 0.45, "effective_density_of_conduction_states_at_300_K_per_cm3": 7.6e+18, "conduction_bottom_at": "zone-boundary point k = (1, 0, −0.5)", "distance_to_the_next_conduction_band_eV": 0.07, "hole_mass_mₑ": 0.14, "hole_masses_by_direction_mₑ": {"at 7° from a": 0.1, "along b": 0.13, "at 7° from the normal to the ab plane": 0.26}, "hole_mass_within_layers_mₑ": 0.16, "hole_density_of_states_mass_mₑ": 0.14, "effective_density_of_valence_states_at_300_K_per_cm3": 1.3e+18, "valence_top_at": "zone-boundary point k = (1, 0, −0.5)", "distance_to_the_next_valence_band_eV": 2.29}, "structure": {"cell": {"a": 8.033, "b": 7.645, "c": 5.286, "beta": 95.76}, "sites": [["Tl", "2a", 0, 0, 0], ["Ge", "2a", 0.4409, 0, 0.5374], ["Br", "4b", 0.1598, 0.253, 0.571], ["Cl", "2a", 0.4026, 0, 0.0921]], "relaxed_in": "r²SCAN+rVV10", "starting_structure": "a calculated one, made by putting other elements into a structure from the Materials Project or the Crystallography Open Database and relaxing it with the learned potential PET-OMat"}, "ground_state": {"method": "r²SCAN+rVV10", "program": "dft", "energy_above_hull_meV_per_atom": 46, "magnetic_order": "none"}, "notes_on_the_results": {"notes": ["The remaining notes are on the crystal's structure and ground state.", "The crystal's relaxation moved far from the starting structure."]}, "run_times": {"this_property": ["r²SCAN+rVV10 single point with band energies (5 atoms, 54 k-points, bands at 95 k-points): 10 s on 4 vCPUs (AMD EPYC).", "r²SCAN+rVV10 single point with band energies, 4 runs (5 atoms, 54 k-points): from 5 s (bands at 265 k-points) to 17 s (bands at 254 k-points) on 16 vCPUs, summing to 40 s.", "BoltzTraP2, band interpolation and Boltzmann transport (5 atoms, 3 bands, 594 irreducible k-points): 7 s on 4 vCPUs (Intel Xeon).", "Together these used 12 vCPU-minutes."]}}